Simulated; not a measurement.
{"formula": "RaAm(PO4)2", "space_group": "C2/c", "property": "magnetic ground state among collinear orders", "method": {"name": "r²SCAN", "program": "dft", "known_error": "On compounds of Ce, Yb and the actinides in our tests, it told rightly whether a magnet has a net moment or is an antiferromagnet in 29 of 41, and gave moments to 30 of 43 that have no magnetic order."}, "notes": ["The moments are spins alone, and a site's is that within a sphere whose radius is about 0.4 of its atom's shortest bond.", "A label such as O3 counts that element's sites, in the structure's order.", "The values with spin–orbit coupling rest on a further run, with no atom moved and the spins started along c. All the others leave it out.", "Nearly all the compounds of Am and Ra from which the hull is built are copies of like elements' compounds, so a missing competing phase is likelier than usual.", "A partly filled 5f shell has several states in r²SCAN, and a calculation can end in one that is up to 0.1 eV per atom above the lowest, with another gap and another ranking of the magnetic orders. In our tests against measurement, r²SCAN bound trivalent americium too weakly, by about 0.8 eV for each Am atom, and tetravalent by 0.4. So it can make americium divalent where it really isn't.", "The moments on americium are the spins alone, without the orbital moment, which opposes the spin and is usually as large or larger. The real moments on americium, and their order, may be quite different, or they may vanish.", "r²SCAN puts the filled 5f levels of americium too high and the empty ones too low, so the real gap may be much wider than r²SCAN's, as it was by 1.5 to 2 eV in our tests of three dioxides."], "caution": "Some of these results are doubtful; see the notes after them.", "structure": {"cell": {"a": 13.124, "b": 5.345, "c": 9.363, "beta": 103.03}, "sites": [["Ra", "4c", 0.25, 0.25, 0], ["Am", "4e", 0, 0.1924, 0.25], ["P", "8f", 0.0871, 0.2572, 0.6129], ["O", "8f", 0.0285, 0.1908, 0.9104], ["O", "8f", 0.1133, 0.4896, 0.1901], ["O", "8f", 0.1216, 0.272, 0.4652], ["O", "8f", 0.1455, 0.0398, 0.7069]], "relaxed_in": "r²SCAN", "starting_structure": "a guess, made by putting other elements into another crystal's structure, with its cell estimated from like compounds, by learned potentials and a fit to DFT's volumes"}, "values": {"magnetic_order": "ferromagnetic", "kind_of_order_is_decided_in_this_method": false, "net_moment_μB_per_formula_unit": 5.0, "magnetisation_T": 0.36, "site_moments_μB": {"Am": 4.81, "O3": -0.04, "O4": -0.04}, "with_spin_orbit": {"sizes_of_spin_moments_μB": {"Am": 4.58}, "net_spin_moment_μB_per_formula_unit": 4.83}, "without_it_on_the_same_k_points": {"sizes_of_spin_moments_μB": {"Am": 4.81}, "net_spin_moment_μB_per_formula_unit": 5.0}, "list_of_orders": [{"order": "parallel spins", "energy_meV_per_magnetic_atom": 0}, {"order": "spins opposed in none of the Am–Am pairs at 5.11 Å, all at 7.09 Å and all at 7.18 Å", "energy_meV_per_magnetic_atom": 0.2}, {"order": "spins opposed in half of the Am–Am pairs at 5.11 Å, none at 7.09 Å and half at 7.18 Å", "energy_meV_per_magnetic_atom": 1.9}, {"order": "spins opposed in half of the Am–Am pairs at 5.11 Å, all at 7.09 Å and half at 7.18 Å", "energy_meV_per_magnetic_atom": 2.1}, {"order": "spins opposed in all of the Am–Am pairs at 5.11 Å, half at 7.09 Å and half at 7.18 Å", "energy_meV_per_magnetic_atom": 2.6}]}, "ground_state": {"method": "r²SCAN", "program": "dft", "energy_above_hull_meV_per_atom": 0}, "notes_on_the_results": {"notes": ["By their coarse meshes of k-points, the list's energies can be several meV off.", "The magnetic order is undecided, since the lowest states are too close to rank with confidence. One of them has opposed spins and no net moment, and the values are for another.", "This is the lowest state found from ten collinear starts. The list's distances and energies, per Am, are from rougher runs with fewer k-points, on the structure relaxed from parallel spins. With the full k-points, and relaxed only where that promised a gain, the best other state lies 0.3 meV per Am higher. In the rougher runs, an opposed order at +3.8 meV per Am has a gap in r²SCAN that is 0.20 eV wider than parallel spins'. The list leaves out further states, from +2.8 up."]}}